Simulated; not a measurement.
{"formula": "K2Se2S", "space_group": "Cmc2_1", "property": "effective masses", "method": {"name": "r²SCAN+rVV10 without spin–orbit coupling or phonons, as the bare bands' conductivity masses, averaged over each edge's carriers at 300 K", "program": "The DFT code and BoltzTraP2 26.3.1", "known_error": "In our tests against HSE06 with spin–orbit coupling, r²SCAN's mean masses were 8% off for the electrons of 12 semiconductors and 13% off for the holes of nine, which were mostly too light."}, "notes": ["A carrier's mass is the harmonic mean over directions.", "The distance to the next band is the least at one k-point, among the states within 0.1 eV of the edge.", "Coordinates of k are in the reciprocal axes of the conventional cell.", "The remaining notes are on the crystal's structure and ground state.", "The gap in r²SCAN+rVV10 is typically 20 to 30% too narrow, by our tests."], "structure": {"cell": {"a": 7.526, "b": 10.462, "c": 7.421}, "sites": [["K", "4a", 0, 0.091, 0], ["K", "4a", 0, 0.3985, 0.246], ["Se", "8b", 0.2396, 0.3442, 0.8608], ["S", "4a", 0, 0.304, 0.6876]], "relaxed_in": "r²SCAN+rVV10", "starting_structure": "a calculated one, made by putting other elements into a structure from the Materials Project or the Crystallography Open Database and relaxing it with the learned potential PET-OMat"}, "values": {"electron_mass_mₑ": 0.51, "electron_masses_by_direction_mₑ": {"along a": 0.24, "along c": 0.66, "along b": 4.2}, "electron_density_of_states_mass_mₑ": 0.85, "effective_density_of_conduction_states_at_300_K_per_cm3": 1.9e+19, "conduction_bottom_at": "zone-boundary point k = (0, 1, 0)", "distance_to_the_next_conduction_band_eV": 1.28, "hole_mass_mₑ": 2.7, "hole_masses_by_direction_mₑ": {"along a": 1.5, "along c": 2.3, "along b": 29}, "hole_density_of_states_mass_mₑ": 4.9, "effective_density_of_valence_states_at_300_K_per_cm3": 2.7e+20, "valence_top_at": "zone-boundary point k = (0.5, 0.5, 0)", "distance_to_the_next_valence_band_eV": 0.09}, "ground_state": {"method": "r²SCAN+rVV10", "program": "dft", "energy_above_hull_meV_per_atom": 32, "magnetic_order": "none"}, "run_times": {"this_property": ["r²SCAN+rVV10 single point with band energies (10 atoms, 36 k-points, bands at 42 k-points): 30 s on 4 vCPUs (Intel Xeon).", "r²SCAN+rVV10 single point with band energies, 5 runs (10 atoms, 36 k-points): from 27 s (bands at 249 k-points) to 29 s (bands at 320 k-points) on 16 vCPUs (Intel Xeon), summing to 2.4 min.", "BoltzTraP2, band interpolation and Boltzmann transport (10 atoms, 4 bands, 743 irreducible k-points): 15 s on 4 vCPUs (AMD EPYC).", "Together these used 41 vCPU-minutes."]}}